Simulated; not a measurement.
{"formula": "Cs2W3O9(TeO3)", "space_group": "P6_3", "property": "the electronic and static permittivities, Born charges and optical vibrations at Γ", "method": {"name": "the dielectric response, starting from the crystal as relaxed in r²SCAN+D3", "program": "our DFT code", "run_in": "r²SCAN+D3", "as_run": ["Our DFT code calculated the response to a field and the vibrations at Γ by perturbation theory in r²SCAN+D3, for the relaxed crystal."], "by_quantity": ["birefringence: r²SCAN+D3, of the electrons alone, at long wavelengths; in size", "refractive index: r²SCAN+D3, of the electrons alone, at long wavelengths"], "in_general": "Perturbation theory gives the electronic permittivity and, except in most magnets, the Born charges. Where it can't take the ground state's functional, another stands in. Harmonic vibrations give the ions' part. Against measurements, r²SCAN's electronic permittivity was typically 5% off (HSE06's 2%), at worst 31% high or 66% low, and the top frequency 3%. Across 120 crystals, r²SCAN's static permittivity was typically 4% off below 20, and 21% above. Our DFT code gives the electrons' response and force constants. A repeat uses VASP. Our own scripts take slopes where runs give only forces or Berry phases, impose symmetry and sum rules, find the modes, and apply Gonze and Lee's formulas."}, "notes": ["Our DFT code calculated the response to a field and the vibrations at Γ by perturbation theory in r²SCAN+D3, for the relaxed crystal."], "values": {"electronic_permittivity": 4.15, "static_permittivity": 21.1, "refractive_index": 2.038, "birefringence": 0.152, "lowest_optical_vibration_at_Γ_in_cm⁻¹": 29, "highest_vibration_at_Γ_without_the_longitudinal_shift_in_cm⁻¹": 975, "highest_vibration_at_Γ_with_the_longitudinal_shift_in_cm⁻¹": 975}, "structure": {"cell": {"a": 7.326, "c": 12.383}, "sites": [["Cs", "2b", "1/3", "2/3", 0], ["Cs", "2b", "1/3", "2/3", 0.358], ["W", "6c", 0.1472, 0.3383, 0.6644], ["Te", "2a", 0, 0, 0.4263], ["O", "6c", 0.0898, 0.5483, 0.6274], ["O", "6c", 0.122, 0.2485, 0.1737], ["O", "6c", 0.1266, 0.8657, 0.4993], ["O", "6c", 0.1944, 0.3873, 0.8024]], "relaxed_in": "r²SCAN+D3", "starting_structure": "a measured one from the Crystallography Open Database"}, "notes_on_the_results": {"notes": ["Electronic permittivity ε∞, with the ions held: 4.36 in the plane of a and b and 3.74 along c, with a mean of 4.15. Well below the gap and above the vibrations, the mean gives a refractive index of 2.038, and the birefringence is 0.152, with the lower index for a field along c.", "Born charges in e, as means over directions, with their range over an element's sites: Cs +1.42 to +1.50, W +7.48, Te +3.71, O −2.95 to −1.86.", "Static permittivity, with the ions free and the cell held: 26.6 in the plane of a and b and 10.1 along c, with a mean of 21.1. Of the 17.0 that the ions add to the mean, 3.43 comes from the vibration at 178 cm⁻¹ (kinetic energy 58% O and 38% W), 2.51 from that at 97 cm⁻¹ (43% W, 35% Te and 17% O) and 2.38 from that at 141 cm⁻¹ (51% W, 36% O and 12% Te). The lowest vibration that adds 0.1 or more is at 47 cm⁻¹ (88% Cs), and adds 0.72. The polar vibrations' mean frequency, weighted by what each adds and taken over inverse squares, is 117 cm⁻¹.", "Optical vibrations at Γ, without the longitudinal shift, run from 29 to 975 cm⁻¹, and number 105. The lowest one's kinetic energy is 46% Cs, 35% W and 13% O, and the highest one's 99% O. With the field that a long polar wave brings, the highest frequency in any direction is 975 cm⁻¹."]}, "run_times": {"this_calculation": ["Our DFT code, r²SCAN+D3 DFPT Γ-point phonons, permittivity and Born charges with their ground state (36 atoms, 32 k-points, 32-point k-mesh for the density and further k-points of its own for the field's response): 3.5 min on 16 vCPUs (Intel Xeon)."]}}